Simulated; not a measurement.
{"formula": "Tl2GaBr3", "space_group": "Immm", "property": "orbital make-up of the electronic states", "method": {"name": "r²SCAN+rVV10, with Löwdin's projections of the states", "program": "our DFT code", "known_error": "In our tests on 61 crystals, our DFT code and VASP agreed within 0.05 eV on a centre and 1 point on a share nine times in ten, but another choice of orbitals often changes a share by 10 to 60% of itself, and typically moves a centre by 0.1 eV, or by 0.3 for an early metal's d and 0.7 for a metal's p."}, "notes": ["Our DFT code projects the states on free atoms' orbitals, made orthogonal by Löwdin's method, and our own script averages over energy, so counts and shares are approximate.", "A shell's centre is the mean energy of the middle 80% of its filled states, over all its element's atoms, and its marks are the means around their 10% and 90% points. Its count includes its share of the bonds, so a formally empty shell has one too.", "Energies are from the valence-band top, and states are counted down to −17 eV. A shell may have gaps between its marks, so its centre is a mean and needn't be a level. Weight in a distant band can pull a mark far out, and the centre too.", "The shares of the highest filled and the lowest empty state are means over any states that are degenerate with them. Those within 0.3 eV can differ, since a flatter band nearby can outweigh that state.", "The rest of the states lies in shells that aren't named, such as most elements' outer s, or in no orbital, as between the atoms.", "These states are calculated without spin–orbit coupling, which would split Br 4p and Tl 6p.", "The remaining notes are on the crystal's structure and ground state.", "Without spin–orbit coupling, the gap in r²SCAN+rVV10 of a halide of Tl or Pb is typically about 10% too narrow.", "With spin–orbit coupling a gap in r²SCAN+rVV10 is usually too narrow, so it needn't be nearer the real one than the gap without."], "values": {"filled_shells": {"Tl 6s": {"electrons_per_atom": 1.9, "centre_eV": -4.22, "lower_mark_eV": -5.5, "upper_mark_eV": -1.0}, "Tl 6p": {"electrons_per_atom": 0.8, "centre_eV": null, "lower_mark_eV": null, "upper_mark_eV": -1.6}, "Ga 4s": {"electrons_per_atom": 1.9, "centre_eV": -3.36, "lower_mark_eV": -5.2, "upper_mark_eV": -0.5}, "Ga 4p": {"electrons_per_atom": 0.9, "centre_eV": null, "lower_mark_eV": null, "upper_mark_eV": -1.7}, "Br 4p": {"electrons_per_atom": 5.3, "centre_eV": -2.46, "lower_mark_eV": -4.5, "upper_mark_eV": -1.0}}, "shares_within_0.3_eV_of_the_valence_band_top_percent": {"Br 4p": 55, "Ga 4s": 27, "Tl 6s": 14, "Tl 6p": 2, "Ga 4p": 1, "the rest": 1}, "shares_within_0.3_eV_of_the_conduction_band_bottom_percent": {"Tl 6p": 56, "Ga 4p": 26, "Br 4p": 2, "Tl 6s": 1, "the rest": 14}, "shares_of_the_highest_filled_state_percent": {"Br 4p": 57, "Ga 4s": 26, "Tl 6s": 16, "the rest": 1}, "shares_of_the_lowest_empty_state_percent": {"Tl 6p": 59, "Ga 4p": 25, "the rest": 15}}, "structure": {"cell": {"a": 4.53, "b": 6.488, "c": 13.834}, "sites": [["Tl", "4i", 0, 0, 0.3302], ["Ga", "2a", 0, 0, 0], ["Br", "2d", 0.5, 0, 0.5], ["Br", "4j", 0.5, 0, 0.1533]], "relaxed_in": "r²SCAN+rVV10", "starting_structure": "a calculated one from the Alexandria database"}, "ground_state": {"method": "r²SCAN+rVV10", "program": "our DFT code", "energy_above_hull_meV_per_atom": 106, "magnetic_order": "none"}, "notes_on_the_results": {"notes": ["Part of Tl 6p lies far down, among the s bands, which pull its lower mark down to −14.8 eV, and can pull its centre too, which comes out at −4.60 eV, so neither is given as a value.", "Part of Ga 4p lies far down, among the s bands, which pull its lower mark down to −14.7 eV, and can pull its centre too, which comes out at −4.27 eV, so neither is given as a value."]}, "run_times": {"this_property": ["Our DFT code, r²SCAN+rVV10 single point with density of states (6 atoms, 6×6×6 k-mesh, 13×13×13 k-mesh for the density of states): 26 s on 16 vCPUs (Intel Xeon)."]}}